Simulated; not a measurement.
{"formula": "Na3Mg2NpO6", "space_group": "C2/m", "property": "effective masses", "method": {"name": "r²SCAN without spin–orbit coupling or phonons, as the bare bands' conductivity masses, averaged over each edge's carriers at 300 K", "program": "The DFT code and BoltzTraP2 26.3.1"}, "notes": ["A carrier's mass is the harmonic mean over directions.", "The distance to the next band is the least at one k-point, among the states within 0.1 eV of the edge.", "A density-of-states mass is that of one band with both spins which would hold as many carriers.", "The moments are held in their order, which a real crystal may have lost at 300 K. Another order, even of nearly the same energy, can halve or double a heavy mass.", "In reality an actinide's 5f bands are much changed by spin–orbit coupling and by correlation, which are left out, so the figures for any edge that is made of them are only a rough guide.", "Coordinates of k are in the reciprocal axes of the conventional cell.", "The remaining notes are on the crystal's structure and ground state.", "A partly filled 5f shell has several states in r²SCAN, and a calculation can end in one that is up to 0.1 eV per atom above the lowest, with another gap and another ranking of the magnetic orders.", "The ground state's moments on neptunium are the spins alone, without the orbital moments that spin–orbit coupling brings. The real moments on neptunium, and their order, may be quite different, or they may vanish.", "r²SCAN puts the filled 5f levels of neptunium too high and the empty ones too low, so the real gap may be much wider than r²SCAN's, as it was by 1.5 to 2 eV in our tests of three dioxides.", "r²SCAN can choose the wrong magnetic order, or give one to a crystal that really has none."], "caution": "Some of these results are doubtful; see the notes after them.", "structure": {"cell": {"a": 5.493, "b": 9.504, "c": 5.706, "beta": 108.17}, "sites": [["Na", "2a", 0, 0, 0], ["Na", "4g", 0, 0.3247, 0], ["Mg", "4h", 0, 0.167, 0.5], ["Np", "2d", 0, 0.5, 0.5], ["O", "4i", 0.2352, 0, 0.7069], ["O", "8j", 0.2373, 0.3337, 0.7082]], "relaxed_in": "r²SCAN", "starting_structure": "a calculated one from the Alexandria database"}, "values": {"electron_mass_mₑ": 10, "electron_masses_by_direction_mₑ": {"along b": 7.1, "along a": 7.2, "normal to the ab plane": 49}, "electron_density_of_states_mass_mₑ": 5.6, "effective_density_of_conduction_states_at_300_K_per_cm3": 3.4e+20, "conduction_bottom_at": "zone-boundary point k = (0, 0, 0.5)", "distance_to_the_next_conduction_band_of_its_spin_eV": 0.04, "distance_to_the_conduction_bottom_of_the_other_spin_eV": 0.51, "hole_mass_mₑ": 29, "hole_masses_by_direction_mₑ": {"along b": 19, "at 4° from c": 38, "at 4° from the normal to the bc plane": 40}, "hole_density_of_states_mass_mₑ": 12, "effective_density_of_valence_states_at_300_K_per_cm3": 1.1e+21, "valence_top_at": "zone-boundary point k = (0, 0, 0.5)", "distance_to_the_next_valence_band_of_its_spin_eV": 0.52, "distance_to_the_valence_top_of_the_other_spin_eV": 1.94}, "ground_state": {"method": "r²SCAN", "program": "dft", "energy_above_hull_meV_per_atom": 42, "magnetic_order": "ferromagnetic", "kind_of_order_is_decided_in_this_method": false}, "notes_on_the_results": {"notes": ["The gap of these bands, 1.08 eV, is well under HSE06's, 3.10, so their edges may be other states than the real ones, or have other shapes.", "The remaining notes are on the crystal's structure and ground state.", "The magnetic order is undecided, since the lowest states are too close to rank with confidence."], "on_the_method": {"known_error": "We have no test on magnets or on bands as narrow as its electrons' and holes', whose masses depend strongly on the functional, and whose real carriers often hop as small polarons."}}, "run_times": {"this_property": ["r²SCAN single point with band energies, 4 runs (12 atoms, 294 k-points, spin-polarised): from 34 s (bands at 80 k-points) to 60 s (bands at 320 k-points) on 16 vCPUs (Intel Xeon), summing to 3.3 min.", "BoltzTraP2, band interpolation and Boltzmann transport (12 atoms, 4 bands, 181 irreducible k-points): 5 s on 4 vCPUs (Intel Xeon).", "Together these used 53 vCPU-minutes."]}}